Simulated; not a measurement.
{"conductor": "Mo (bcc)", "space_group": "Im-3m (229)", "shape": "a free-standing wire along [100]", "atoms_in_the_bare_cut's_repeat": "Mo3", "nominal_diameter_nm_at_r²SCAN's_lattice": 0.44, "series": ["The wires of Mo (bcc) along [100]"], "about": "The ballistic conductance counts the channels that are open along the current, with the atoms at rest. It's the most that this perfect periodic structure could pass, with ideal contacts, and isn't a resistivity: a real line conducts far less once it's longer than a mean free path, and roughness can scatter its surface's states most.", "method": "Plane-wave PAW DFT in VASP, in r²SCAN, PBEsol, RPBE and PBEsol+SOC, at 450 eV, with the datasets Mo_pv, about 11 Å of vacuum and no dipole correction. The structure is r²SCAN's, and in PBEsol and RPBE it's scaled evenly to that method's own bulk volume, without being relaxed again. PBEsol+SOC adds spin–orbit coupling to PBEsol's converged potential from a run with no spin, without further self-consistency. The self-consistent run, which gives the work function, has a Gaussian smearing of 0.06 eV, and k-points that span 60 Å or more. In its fixed potential we took the bands and their slopes at 92 k-points in r²SCAN, on a mesh that is 7 times as fine near the Fermi level. Our own script then continued each level linearly across its cell of that mesh, found the chemical potential at 300 K, and averaged the number of open channels over the electrons' energies. The bulk's values are calculated likewise, along the same direction. The nominal diameter and cross-section are those of a cylinder that holds the conductor's atoms at the bulk's mean volume for an atom. The excess energy is at 0 K, over as much of the bulk crystal as its atoms make. 1 fΩ m² is 10⁻¹⁵ Ω m², and one quantum is 77.5 µS.", "structure_found_by": "Of the round cuts of about this diameter through the crystal, we took the one that breaks the fewest bonds for its girth, by a count of bonds and not by DFT. It keeps r²SCAN's bulk lattice along its axis, in the shortest repeat. PBEsol relaxed all its atoms, both as cut and from a shaken start with no symmetry. The shaken one ended 0.024 eV lower, and r²SCAN then relaxed that. Longer repeats and other packings weren't searched, so it needn't be the lowest form, and a real wire might reconstruct or break up. r²SCAN's relaxation has 0.1 eV of smearing, and k-points that span 40 Å or more. With those it also tried a start with parallel moments and one with mixed signs, and larger moments where a start didn't settle. The cell is 0.072 eV lower with moments, so it was relaxed again with them, and the other methods start from those. Each method's final run also started from larger moments, whose state is taken, with no further relaxation, if it's over 3 meV lower. r²SCAN was also searched again with its final run's settings, from parallel and mixed moments, and the lowest settled state is taken if it's over 3 meV lower, in that method alone and with no further relaxation. Another magnetic order may be lower still.", "tests": "Our sums gave free electrons' exact conductance within 1% in one, two and three dimensions, but they can miscount at a node or a small gap, usually upwards, unless the mesh there is very fine. Several metals' bulk conductances are within about 1% of those that a second code, our DFT code, gave by another method, and CoSi's and CuAl2's within 3%. A finer mesh moved most tested bulks' by at most about 1%. In six wires, of Cu, Ru, Mo, NiAl, CoSi and NbAs, a cutoff of 600 eV, 5 Å more vacuum or denser k-points in the self-consistent run moved r²SCAN's conductance by at most 1.3%, its excess energy by 0.2% and its work function by 0.09 eV (2%). Two other settings matter more. ", "lab_check": "The conductance hasn't been checked against measurements. The work functions missed our check, on 24 clean faces of ten elements, in films of 1.5 nm or more, against Derry, Kern and Worth's recommended values (as arXiv:1902.07811 quotes them). On average r²SCAN's were 0.28 eV (5.9%) off, PBEsol's 0.20 eV (4.2%) and RPBE's 0.41 eV (8.7%), mostly too low, where our mark was 5%. Their changes between faces were 38 to 43% off, against a mark of 35%, though about 89% had the right sign.", "doubts": ["Some of these results are doubtful; see the notes after them."], "results": {"r²SCAN": {"ballistic_conductance_along": {"[100]": {"in_quanta_of_2e2_over_h": 1.06, "per_area_of_the_cross_section_per_fOhm_m2": 0.55, "the_bulk's_per_fOhm_m2": 1.23, "over_the_bulk's": 0.447, "quanta_with_the_chemical_potential_shifted_by_eV": {"-0.2": 1.65, "-0.1": 1.18, "+0.1": 1.75, "+0.2": 2.24}, "percent_in_the_up_spin": 53, "conductivity_over_the_bulk's_if_all_states_had_one_lifetime": 0.252}}, "density_of_states_at_the_chemical_potential_per_eV_and_atom_of_the_conductor": 0.359, "the_bulk's_density_of_states": 0.543, "work_function_eV": 3.7, "excess_energy_eV_per_atom": 2.881, "excess_energy_per_nominal_surface_J_m2": 3.21, "moments_in_the_atoms'_spheres_muB": {"least": -0.1, "most": 0.12, "sum": 0.12}}, "PBEsol": {"lengths_scaled_by": 0.992, "ballistic_conductance_along": {"[100]": {"in_quanta_of_2e2_over_h": 1.66, "per_area_of_the_cross_section_per_fOhm_m2": 0.878, "the_bulk's_per_fOhm_m2": 1.31, "over_the_bulk's": 0.669, "quanta_with_the_chemical_potential_shifted_by_eV": {"-0.2": 1.21, "-0.1": 1.72, "+0.1": 1.62, "+0.2": 1.93}, "percent_in_the_up_spin": 48, "conductivity_over_the_bulk's_if_all_states_had_one_lifetime": 0.238}}, "density_of_states_at_the_chemical_potential_per_eV_and_atom_of_the_conductor": 1.13, "the_bulk's_density_of_states": 0.584, "work_function_eV": 3.77, "excess_energy_eV_per_atom": 2.987, "excess_energy_per_nominal_surface_J_m2": 3.38, "moments_in_the_atoms'_spheres_muB": {"least": -0.01, "most": 0.07, "sum": 0.13}}, "RPBE": {"lengths_scaled_by": 1.0062, "ballistic_conductance_along": {"[100]": {"in_quanta_of_2e2_over_h": 1.2, "per_area_of_the_cross_section_per_fOhm_m2": 0.616, "the_bulk's_per_fOhm_m2": 1.25, "over_the_bulk's": 0.494, "quanta_with_the_chemical_potential_shifted_by_eV": {"-0.2": 1.31, "-0.1": 1.68, "+0.1": 2.07, "+0.2": 2.02}, "percent_in_the_up_spin": 48, "conductivity_over_the_bulk's_if_all_states_had_one_lifetime": 0.221}}, "density_of_states_at_the_chemical_potential_per_eV_and_atom_of_the_conductor": 0.662, "the_bulk's_density_of_states": 0.602, "work_function_eV": 3.54, "excess_energy_eV_per_atom": 2.497, "excess_energy_per_nominal_surface_J_m2": 2.74, "moments_in_the_atoms'_spheres_muB": {"least": -0.04, "most": 0.09, "sum": 0.14}}, "PBEsol+SOC": {"lengths_scaled_by": 0.992, "ballistic_conductance_along": {"[100]": {"in_quanta_of_2e2_over_h": 2.36, "per_area_of_the_cross_section_per_fOhm_m2": 1.24, "the_bulk's_per_fOhm_m2": 1.3, "over_the_bulk's": 0.961, "quanta_with_the_chemical_potential_shifted_by_eV": {"-0.2": 1.02, "-0.1": 1.47, "+0.1": 1.3, "+0.2": 1.77}, "conductivity_over_the_bulk's_if_all_states_had_one_lifetime": 0.301}}, "density_of_states_at_the_chemical_potential_per_eV_and_atom_of_the_conductor": 1.58, "the_bulk's_density_of_states": 0.583}}, "agreement_on_the_conductance_per_area": {"[100]": {"range_across_methods_as_percent_of_their_mean": 85, "it_is": "below the bulk's in every method"}}, "inside_the_wire": {"about": "In r²SCAN. The shares of the conductance along [100] weigh each state by its projections on the atoms' spheres, which favour d orbitals.", "a_bond_joins_atoms_of_the_ideal_cut_within_A": 3.28, "percent_of_the_bulk's_bonds_lost": 62, "mean_change_in_a_bond's_length_percent": -6.1, "widest_distance_across_between_nuclei_A": 2.1, "percent_of_atoms_that_lost_a_bond": 100, "percent_of_the_conductance_on_those": 100}, "structure_in_r²SCAN": {"repeat_A": [[3.1541, 0.0, 0.0]], "currents'_directions": {"[100]": [1.0, 0.0, 0.0]}, "atoms_A": [["Mo", 0.301, 2.851, 5.281], ["Mo", 1.882, 4.626, 5.772], ["Mo", 1.087, 3.223, 7.398]], "their_moments_muB": [0.1, 0.11, -0.12]}, "notes_on_the_results": {"doubts": ["An atom moved by 0.7 Å from the ideal cut, so this has partly rebuilt itself, and may no longer have the named faces or the crystal's packing.", "It has moments in r²SCAN, unlike the bulk in these runs. r²SCAN tends to overestimate a metal's moments, so they may be too large or spurious.", "PBEsol's state has some spin, which PBEsol+SOC leaves out, so their difference needn't have the size, or even the sign, of spin–orbit coupling's own effect.", "In r²SCAN and RPBE the conductance changes by over half within 0.1 eV of the chemical potential, so a small error in the levels would move it much."]}, "run_times": ["r²SCAN relaxation of a bulk crystal, in VASP, 2 runs (1 atoms): 13 to 24 s each on 16 vCPUs (AMD EPYC).", "r²SCAN bands of a bulk crystal, in VASP (1 atoms): 185 s on 16 vCPUs (AMD EPYC).", "PBEsol relaxation of a bulk crystal, in VASP, 2 runs (1 atoms): 6 to 12 s each on 16 vCPUs (AMD EPYC).", "PBEsol bands of a bulk crystal, in VASP (1 atoms): 104 s on 16 vCPUs (AMD EPYC).", "RPBE relaxation of a bulk crystal, in VASP, 2 runs (1 atoms): 9 to 10 s each on 16 vCPUs (AMD EPYC).", "RPBE bands of a bulk crystal, in VASP (1 atoms): 79 s on 16 vCPUs (AMD EPYC).", "PBEsol bands with spin–orbit coupling of a bulk crystal, in VASP (1 atoms): 336 s on 16 vCPUs (AMD EPYC).", "PBEsol relaxation of a wire, in VASP, 2 runs (3 atoms): 51 to 91 s each on 16 vCPUs (AMD EPYC).", "r²SCAN relaxation of a wire, in VASP, 2 runs (3 atoms): 83 to 212 s each on 16 vCPUs (AMD EPYC, Intel Xeon).", "r²SCAN single point of a wire, in VASP, 6 runs (3 atoms): 86 to 1,199 s each on 16 vCPUs (AMD EPYC, Intel Xeon).", "r²SCAN relaxation of a wire, in VASP, which ended unfinished, 4 runs (3 atoms): 374 to 1,286 s each on 16 vCPUs (AMD EPYC, Intel Xeon).", "r²SCAN bands of a wire, in VASP (3 atoms): 750 s on 16 vCPUs (AMD EPYC).", "r²SCAN single point of a bulk crystal, in VASP (1 atoms): 33 s on 16 vCPUs (AMD EPYC).", "PBEsol bands of a wire, in VASP (3 atoms): 316 s on 16 vCPUs (AMD EPYC).", "PBEsol single point of a wire, in VASP (3 atoms): 34 s on 16 vCPUs (Intel Xeon).", "PBEsol single point of a bulk crystal, in VASP (1 atoms): 22 s on 16 vCPUs (AMD EPYC).", "RPBE bands of a wire, in VASP (3 atoms): 231 s on 16 vCPUs (Intel Xeon).", "RPBE single point of a wire, in VASP (3 atoms): 34 s on 16 vCPUs (Intel Xeon).", "RPBE single point of a bulk crystal, in VASP (1 atoms): 13 s on 16 vCPUs (AMD EPYC).", "PBEsol bands with spin–orbit coupling of a wire, in VASP (3 atoms): 416 s on 16 vCPUs (AMD EPYC)."]}